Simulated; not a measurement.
{"formula": "Zr3N4", "space_group": "I-43d", "property": "relaxed structure and ground state", "method": {"name": "r²SCANh", "program": "dft", "in_general": "The crystal is relaxed with density functional theory in a plane-wave PAW code, using r²SCANh, a hybrid of r²SCAN with a tenth of exact exchange, with spin. DFT starts from a learned potential's guess (PET-MAD or PET-OMat) where that lies near the starting structure, and from the starting structure too where the guess goes far. A few collinear magnetic orders are tried wherever a moment survives, and the relaxation keeps the starting symmetry unless such an order lowers it. All this is at 0 K, for perfectly ordered crystals, without zero-point energy, spin–orbit coupling, a Hubbard U or long-range dispersion forces. Here r²SCAN relaxes each crystal first and searches its magnetic orders. r²SCANh then relaxes it again on a coarser k-mesh, and its energy is corrected to the usual mesh by the change that r²SCAN shows between the two. That leaves an error of about 2 meV per atom in an insulator, and up to 20 in a metal. Where both functionals give a crystal no moments and a gap of over 0.15 eV, and r²SCAN shows that the coarser mesh displaces its structure, that is corrected in the same way."}, "values": {"volume_Å3_per_atom": 11.05, "density_g_per_cm3": 7.08, "formation_energy_eV_per_atom": -1.77, "band_gap_eV": 1.59, "least_direct_gap_eV": 1.59, "magnetic_order": "none"}, "structure": {"cell": {"a": 6.764}, "sites": [["Zr", "12a", 0.375, 0, 0.25], ["N", "16c", 0.0644, 0.0644, 0.0644]], "relaxed_in": "r²SCANh", "starting_structure": "a measured one from the Crystallography Open Database", "before_relaxation": {"space_group": "I-43d", "cell": {"a": 6.74}, "sites": [["Zr", "12a", 0.375, 0, 0.25], ["N", "16c", 0.063, 0.063, 0.063]]}}, "measured": ["Measured at an unlisted temperature: a = 6.740 Å (Zerr et al., Nature Materials, 2003; COD 1533301). That crystal was made under high pressure. The relaxed volume is 1.1% larger. In the measured cell, the relaxed fractional coordinates put every atom within 0.02 Å of its measured place."], "notes_on_the_results": {"notes": ["Relaxed Zr₃N₄: space group I-43d, 14 atoms in the primitive cell, 11.05 Å³ per atom, 7.08 g/cm³", "Neighbours: Zr has 8 N (4 at 2.21 and 4 at 2.49 Å) and 12 Zr (8 at 3.16 and 4 at 3.78 Å). N has 6 Zr (3 at 2.21 and 3 at 2.49 Å).", "Formation energy: −1.770 eV per atom, from ω-Zr (space group P6/mmm; r²SCANh puts this form 13 meV per atom lower than hcp Zr) and N₂ molecules.", "Magnetism: no moments.", "r²SCAN had relaxed the crystal to 11.11 Å³ per atom.", "Band gap (r²SCANh): 1.59 eV, direct, at Γ. On this structure r²SCAN's gap is 1.01 eV, and direct."]}, "run_times": {"this_calculation": ["r²SCAN single point, 4 runs (14 atoms): from 5 s (4×4×4 k-mesh, spin-polarised) to 8 s (32 k-points) on 4 vCPUs (AMD EPYC), summing to 26 s.", "r²SCAN relaxation (14 atoms, 4×4×4 k-mesh, 5 steps): 4 s on 4 vCPUs (AMD EPYC).", "r²SCANh relaxation (14 atoms, 32 k-points, 5 steps): 34 s on 16 vCPUs (Intel Xeon).", "r²SCAN single point with band energies, 2 runs (14 atoms, 4×4×4 k-mesh): 5 s (bands at 2 k-points) and 7 s (bands at 32 k-points) on 4 vCPUs (AMD EPYC).", "r²SCANh single point with band energies (14 atoms, 5×5×5 k-mesh, bands at 1 k-point): 35 s on 16 vCPUs (AMD EPYC).", "Together these used 21 vCPU-minutes."]}}